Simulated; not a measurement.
{"material": "amorphous SiO₂/largely crystalline HfO₂ with an oxide layer of 50% Li and 50% Nb", "family": "dipole layers between amorphous silica and largely crystalline hafnia", "design": {"dopant": "Li", "codopant": "Nb", "share": 50}, "added_cations_1e14_per_cm2": {"Li": 3.63, "Nb": 3.63}, "method": "Learned potentials made this structure. NEP89 quenched the two films, and PET-MAD relaxed them, and then, with every mass set to 25 u, melted the middle of the stack at 5000 K, held it at 3200 K for 4.5 ps, cooled it to 1400 K in 9 ps and then to 100 K, and relaxed it. r²SCAN at 500 eV (PAW, Γ point, dipole correction) then relaxed it for up to 12 steps, towards 0.12 eV/Å. Atoms tagged 0 stayed where the potentials put them, and those tagged 2 moved as one body. The undoped stacks' and crystalline oxides' values were calculated beforehand in the DFT code, with the same PAW files. A threshold shift is the vacuum step of a blank, which is the same stack with a layer of HfO₂, less this stack's.", "check_against_measurements": "This method missed its check: for six elements, differences between mean shifts were 0.32 V off, where 0.25 was allowed and predicting no change gives 0.44. That supports a large change's direction, and not its size. The other quantities are unchecked. No measured shift was compared for Li. No measured shift was compared for Nb.", "limits": "There is no silicon channel, gate metal or fixed charge, and the layer was put at the interface by hand. The potentials have no explicit long-range electrostatics. PET-MAD's energies favour large dipoles more than r²SCAN's do, so it probably exaggerates differences between layers. The slab's free faces can set its gap. The melt's height is fixed by an assumed volume for each oxide, which the added thickness mostly repeats.", "note": "This is one small glass. Its step scatters from glass to glass by 0.6 to 1.2 V, depending on the layer, so only the mean of many is a prediction. A state's shares are as the DFT code divides it among the atoms, and another division would give other shares.", "zero_of_the_shifts": "The blank only adds HfO₂ to HfO₂, which should shift nothing, yet its vacuum step lies 0.26 ± 0.05 V from that of the stack with no layer, for an unknown cause. So the zero of these shifts is unsure by about that much, and those from the blank were mostly more negative than the measured ones.", "threshold_shift_of_all_cells_V": {"mean": -0.575, "standard_error": 0.079, "cells": 125, "mean_from_the_stack_with_no_layer": -0.315}, "r2SCAN": {"vacuum_step_hafnia_less_silica_eV": -0.667, "slab_gap_eV": 3.537, "highest_filled_state_shares": {"O": 0.94, "Si": 0.0, "Hf": 0.04, "Li": 0.02, "Nb": 0.0}, "lowest_empty_state_shares": {"O": 0.32, "Si": 0.02, "Hf": 0.01, "Li": 0.0, "Nb": 0.65}, "threshold_shift_V": -1.157, "largest_force_left_eV_per_angstrom": 0.111, "dopants": {"Li": {"effective_coordination_number": 2.73, "oxygen_bond_angstrom": 1.874, "share_of_its_oxygens_on_Si": 0.44, "share_of_its_oxygens_on_Hf": 0.67}, "Nb": {"effective_coordination_number": 4.3, "oxygen_bond_angstrom": 1.882, "share_of_its_oxygens_on_Si": 0.47, "share_of_its_oxygens_on_Hf": 0.47}}, "Si_O_Si_bridges": 41, "oxygens_on_one_Si": 14, "O_O_bonds": 0}, "structure_from_the_learned_potentials": {"cell_angstrom": [10.5, 10.5, 29.0], "elements": "O Si O O O O O O Si Si O O O Si O O O Si O O Si O O O Si Si O Si Si Si Si O O O O O O Si Si O Si O Si O O O O O Si Si O O O Si O O O Si O O Si O Si O O Si Si O O O O O Hf O O O Hf O O O O O O O O O Hf O Hf O O O O O O O Hf O O O O O Hf O Hf O O O Hf O Hf Hf Hf O O O Hf O Hf Hf O O O Hf Hf O Hf O Hf O O Hf O O O Hf O Hf Hf Hf O Hf O O Li O O O O Nb O Nb Li O O O O Nb O Li O O Nb Li", "tags": "11000011000111110101000110110001100010001001010111000100100101010110100021211122221122221212212211122111121222221212111121122122212211111212211111111111111111111111", "positions_angstrom": [[2.953, 6.238, 12.358], [0.908, 0.956, 9.551], [7.84, 9.416, 5.877], [8.157, 5.403, 7.667], [1.144, 0.239, 6.124], [3.814, 4.537, 5.865], [7.111, 8.899, 10.506], [6.877, 0.942, 9.897], [5.002, 1.686, 6.4], [2.759, 5.348, 6.827], [5.724, 2.92, 5.654], [2.758, 3.847, 11.41], [4.682, 10.166, 10.146], [1.604, 2.572, 15.27], [5.527, 6.697, 12.48], [3.571, 7.962, 10.671], [7.448, 3.324, 9.175], [6.186, 5.253, 12.93], [1.737, 1.59, 8.246], [2.025, 3.555, 14.051], [8.158, 5.497, 6.039], [0.932, 2.723, 5.926], [3.029, 6.828, 6.246], [9.178, 5.072, 10.022], [8.46, 8.512, 11.357], [9.995, 9.21, 8.93], [9.779, 8.671, 10.419], [8.911, 5.418, 11.585], [6.322, 9.556, 6.443], [4.019, 7.942, 6.862], [8.679, 4.283, 8.717], [1.099, 6.067, 14.348], [4.916, 5.746, 10.307], [1.177, 5.092, 6.726], [6.14, 9.698, 8.061], [0.122, 8.522, 5.881], [9.48, 1.168, 13.842], [4.744, 5.787, 8.724], [5.435, 4.437, 6.108], [9.903, 0.354, 8.979], [4.218, 6.71, 11.476], [5.652, 0.36, 5.783], [0.051, 3.935, 6.504], [3.962, 1.823, 12.586], [9.838, 3.474, 7.899], [5.065, 2.857, 10.355], [8.956, 8.503, 7.917], [1.996, 10.328, 10.217], [9.277, 10.059, 13.986], [6.191, 2.301, 9.328], [4.578, 7.365, 8.298], [5.369, 8.294, 6.03], [9.338, 4.465, 5.55], [3.324, 9.572, 10.793], [8.583, 6.984, 5.639], [2.973, 9.179, 6.771], [0.587, 2.069, 10.621], [1.333, 9.26, 6.728], [5.412, 1.902, 7.945], [5.085, 4.107, 12.691], [9.041, 8.372, 6.295], [7.385, 2.654, 15.738], [1.845, 1.586, 6.626], [2.633, 10.474, 17.261], [5.596, 4.886, 7.67], [4.182, 3.184, 11.695], [6.216, 9.984, 9.655], [3.397, 1.702, 6.217], [8.57, 9.428, 12.68], [3.217, 5.222, 8.41], [0.969, 8.95, 8.285], [6.674, 5.241, 5.41], [6.461, 7.775, 23.164], [10.296, 4.853, 12.24], [10.417, 6.037, 23.537], [3.877, 6.247, 19.838], [9.068, 1.558, 15.925], [8.342, 0.856, 17.838], [2.359, 9.533, 23.585], [5.164, 9.524, 23.534], [2.678, 4.278, 21.761], [10.458, 4.288, 21.574], [4.398, 9.603, 19.994], [6.74, 9.311, 19.061], [2.36, 6.027, 23.578], [7.934, 0.778, 21.773], [6.46, 0.776, 23.161], [7.606, 9.529, 23.59], [8.212, 4.378, 19.184], [10.464, 0.78, 21.577], [5.063, 4.354, 17.155], [10.41, 2.54, 23.528], [2.684, 0.778, 21.769], [8.58, 6.978, 11.824], [5.214, 7.77, 21.576], [7.936, 7.783, 21.78], [4.529, 9.663, 16.541], [1.225, 1.951, 19.119], [0.156, 9.33, 14.44], [5.207, 4.274, 21.568], [2.354, 2.532, 23.579], [6.289, 8.8, 16.423], [5.743, 0.607, 19.582], [9.319, 9.635, 19.933], [3.006, 1.762, 18.243], [10.466, 7.794, 21.585], [9.019, 2.478, 19.987], [7.93, 4.284, 21.768], [3.798, 6.027, 22.051], [7.601, 2.529, 23.579], [9.048, 6.033, 22.064], [1.21, 4.281, 23.157], [1.118, 4.401, 19.13], [5.213, 0.771, 21.573], [3.096, 9.317, 15.055], [5.163, 6.02, 23.529], [2.402, 7.204, 18.466], [9.152, 7.911, 17.71], [10.1, 7.769, 19.487], [5.45, 7.704, 19.467], [5.159, 2.528, 23.526], [4.98, 0.474, 14.91], [3.044, 3.842, 18.752], [1.216, 7.783, 23.167], [1.21, 0.782, 23.162], [4.251, 2.164, 19.887], [3.799, 9.528, 22.056], [7.606, 6.026, 23.588], [9.044, 2.533, 22.054], [6.365, 5.855, 19.332], [10.416, 9.541, 23.548], [3.794, 2.528, 22.05], [4.95, 0.778, 17.774], [6.477, 5.324, 14.528], [4.22, 7.975, 17.839], [7.925, 9.35, 17.316], [1.102, 6.248, 19.796], [6.456, 4.277, 23.156], [9.981, 0.929, 19.221], [9.052, 9.533, 22.068], [2.684, 7.78, 21.772], [4.989, 4.286, 19.342], [1.298, 8.691, 19.106], [8.984, 6.058, 20.002], [1.681, 3.47, 9.991], [7.561, 4.744, 12.188], [1.868, 1.061, 14.64], [2.664, 2.711, 16.47], [3.362, 9.72, 12.408], [1.332, 9.625, 15.99], [0.053, 0.272, 16.947], [6.615, 4.301, 16.125], [10.211, 2.031, 12.247], [1.749, 5.546, 17.481], [9.944, 4.066, 18.247], [1.419, 7.962, 16.661], [0.085, 2.818, 15.706], [3.548, 0.446, 13.807], [7.811, 5.031, 17.218], [0.659, 6.285, 16.137], [6.583, 3.088, 19.185], [8.375, 10.117, 15.371], [1.582, 5.076, 12.999], [3.163, 4.471, 16.909]]}, "structure_after_r2SCAN": {"cell_angstrom": [10.5, 10.5, 29.0], "elements": "O Si O O O O O O Si Si O O O Si O O O Si O O Si O O O Si Si O Si Si Si Si O O O O O O Si Si O Si O Si O O O O O Si Si O O O Si O O O Si O O Si O Si O O Si Si O O O O O Hf O O O Hf O O O O O O O O O Hf O Hf O O O O O O O Hf O O O O O Hf O Hf O O O Hf O Hf Hf Hf O O O Hf O Hf Hf O O O Hf Hf O Hf O Hf O O Hf O O O Hf O Hf Hf Hf O Hf O O Li O O O O Nb O Nb Li O O O O Nb O Li O O Nb Li", "tags": "11000011000111110101000110110001100010001001010111000100100101010110100021211122221122221212212211122111121222221212111121122122212211111212211111111111111111111111", "positions_angstrom": [[3.033, 6.327, 12.399], [0.906, 0.967, 9.549], [7.84, 9.416, 5.877], [8.157, 5.403, 7.667], [1.144, 0.239, 6.124], [3.814, 4.537, 5.865], [7.117, 8.94, 10.509], [6.87, 0.964, 9.9], [5.002, 1.686, 6.4], [2.759, 5.348, 6.827], [5.724, 2.92, 5.654], [2.789, 3.952, 11.379], [4.675, 10.199, 10.102], [1.677, 2.692, 15.208], [5.602, 6.785, 12.413], [3.581, 7.997, 10.639], [7.448, 3.324, 9.175], [6.233, 5.336, 12.892], [1.737, 1.59, 8.246], [2.105, 3.693, 14.006], [8.158, 5.497, 6.039], [0.932, 2.723, 5.926], [3.029, 6.828, 6.246], [9.184, 5.095, 10.002], [8.464, 8.564, 11.367], [9.995, 9.21, 8.93], [9.785, 8.695, 10.425], [8.932, 5.471, 11.563], [6.322, 9.556, 6.443], [4.019, 7.942, 6.862], [8.679, 4.283, 8.717], [1.097, 6.198, 14.327], [4.926, 5.772, 10.3], [1.177, 5.092, 6.726], [6.14, 9.698, 8.061], [0.122, 8.522, 5.881], [9.481, 1.281, 13.783], [4.744, 5.787, 8.724], [5.435, 4.437, 6.108], [9.903, 0.354, 8.979], [4.261, 6.773, 11.458], [5.652, 0.36, 5.783], [0.051, 3.935, 6.504], [3.992, 1.901, 12.535], [9.838, 3.474, 7.899], [5.07, 2.926, 10.329], [8.956, 8.503, 7.917], [1.992, 10.344, 10.209], [9.307, 10.174, 13.966], [6.183, 2.32, 9.328], [4.578, 7.365, 8.298], [5.369, 8.294, 6.03], [9.338, 4.465, 5.55], [3.332, 9.605, 10.775], [8.583, 6.984, 5.639], [2.973, 9.179, 6.771], [0.593, 2.092, 10.608], [1.333, 9.26, 6.728], [5.412, 1.902, 7.945], [5.115, 4.198, 12.675], [9.041, 8.372, 6.295], [7.473, 2.865, 15.75], [1.845, 1.586, 6.626], [2.689, 10.646, 17.196], [5.596, 4.886, 7.67], [4.203, 3.279, 11.678], [6.216, 10.008, 9.65], [3.397, 1.702, 6.217], [8.591, 9.481, 12.686], [3.217, 5.222, 8.41], [0.969, 8.95, 8.285], [6.674, 5.241, 5.41], [6.49, 7.966, 23.105], [10.335, 4.965, 12.212], [10.446, 6.228, 23.479], [3.906, 6.435, 19.771], [9.108, 1.713, 15.873], [8.401, 1.032, 17.788], [2.388, 9.724, 23.526], [5.192, 9.716, 23.475], [2.706, 4.469, 21.702], [10.487, 4.48, 21.516], [4.415, 9.796, 19.927], [6.786, 9.485, 19.05], [2.388, 6.218, 23.52], [7.962, 0.97, 21.714], [6.488, 0.967, 23.102], [7.634, 9.72, 23.532], [8.251, 4.582, 19.121], [10.493, 0.971, 21.519], [5.108, 4.588, 17.095], [10.438, 2.731, 23.47], [2.712, 0.969, 21.711], [8.568, 7.023, 11.805], [5.243, 7.961, 21.517], [7.965, 7.974, 21.721], [4.601, 9.833, 16.502], [1.263, 2.144, 19.027], [0.211, 9.482, 14.39], [5.236, 4.466, 21.509], [2.382, 2.723, 23.521], [6.36, 8.967, 16.428], [5.772, 0.76, 19.542], [9.37, 9.815, 19.858], [3.067, 1.931, 18.194], [10.495, 7.985, 21.526], [9.05, 2.662, 19.934], [7.959, 4.475, 21.709], [3.826, 6.218, 21.992], [7.629, 2.72, 23.52], [9.077, 6.224, 22.005], [1.238, 4.472, 23.099], [1.147, 4.553, 18.978], [5.241, 0.962, 21.514], [3.17, 9.44, 15.024], [5.191, 6.212, 23.471], [2.443, 7.347, 18.368], [9.222, 8.062, 17.652], [10.167, 7.945, 19.435], [5.48, 7.884, 19.414], [5.187, 2.719, 23.468], [5.047, 0.614, 14.85], [3.096, 4.016, 18.661], [1.244, 7.974, 23.109], [1.239, 0.973, 23.104], [4.294, 2.346, 19.83], [3.828, 9.719, 21.998], [7.634, 6.217, 23.53], [9.072, 2.724, 21.996], [6.402, 6.059, 19.299], [10.444, 9.732, 23.49], [3.823, 2.72, 21.991], [5.009, 0.954, 17.724], [6.547, 5.471, 14.475], [4.254, 8.156, 17.784], [7.997, 9.512, 17.316], [1.141, 6.389, 19.688], [6.484, 4.468, 23.097], [10.016, 1.126, 19.178], [9.081, 9.724, 22.01], [2.713, 7.972, 21.714], [5.021, 4.491, 19.273], [1.373, 8.843, 19.034], [9.033, 6.247, 19.943], [1.661, 3.509, 10.047], [7.589, 4.778, 12.152], [1.932, 1.186, 14.572], [2.736, 2.854, 16.403], [3.412, 9.762, 12.382], [1.383, 9.79, 15.953], [0.101, 0.422, 16.898], [6.683, 4.51, 16.108], [10.219, 2.112, 12.231], [1.776, 5.689, 17.362], [9.945, 4.203, 18.142], [1.452, 8.114, 16.592], [0.154, 2.933, 15.621], [3.605, 0.523, 13.763], [7.85, 5.318, 17.173], [0.594, 6.467, 16.107], [6.625, 3.319, 19.087], [8.429, 10.25, 15.358], [1.615, 5.211, 12.998], [3.219, 4.63, 16.803]]}, "run_times": ["melt and quench of 2 cells with the learned potential PET-MAD, 64 runs (164 atoms): 2,127 to 5,883 s each on 4 vCPUs (AMD EPYC, Intel Xeon).", "r²SCAN relaxation, 125 runs (164 atoms): 100 to 627 s each on 16 vCPUs (AMD EPYC, Intel Xeon).", "HSE06 single point, 4 runs (164 atoms): 667 to 823 s each on 16 vCPUs (AMD EPYC, Intel Xeon)."]}